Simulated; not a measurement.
{"formula": "SrCaZnP2", "space_group": "Cmc2_1", "property": "relaxed structure and formation energy", "method": {"name": "r²SCAN", "program": "dft", "known_error": "On compounds other than oxides and halides in our tests, it missed measured formation enthalpies by 0.06 eV per atom and volumes by 1.6% on average. Its competing phases and elements may have used one too. Put on one zero, their energies agreed within 0.13 meV per atom in nine of ten, but about one magnetic run in fifty ended in another state."}, "notes": ["A learned potential took the relaxation's first steps, and DFT finished it. No distortion of lower symmetry was looked for, except any that an order of spins or orbitals brings, so the crystal may be unstable against one.", "The hull is built from a list of measured and predicted phases of these elements, in the same method. Most of those were relaxed by a learned potential and then loosely by DFT, which in a few left the potential's cell as it was.", "A label such as P1 counts that element's sites, in the structure's order.", "Our list of phases has no other structure of this formula, so none was compared.", "The gap in r²SCAN is typically 20 to 30% too narrow, by our tests."], "structure": {"cell": {"a": 4.147, "b": 16.181, "c": 6.949}, "sites": [["Sr", "4a", 0, 0.203, 0], ["Ca", "4a", 0, 0.028, 0.3146], ["Zn", "4a", 0, 0.4083, 0.1597], ["P", "4a", 0, 0.1625, 0.5717], ["P", "4a", 0, 0.4419, 0.5216]], "relaxed_in": "r²SCAN", "before_relaxation": {"source": "a calculated one from the Open Quantum Materials Database", "space_group": "Cmc2_1", "cell": {"a": 4.16, "b": 16.163, "c": 6.971}, "sites": [["Sr", "4a", 0, 0.2034, 0], ["Ca", "4a", 0, 0.0281, 0.3179], ["Zn", "4a", 0, 0.4082, 0.1614], ["P", "4a", 0, 0.1635, 0.5731], ["P", "4a", 0, 0.4411, 0.5257]]}}, "values": {"formation_energy_eV_per_atom": -1.17, "energy_above_hull_meV_per_atom": 0, "cohesive_energy_eV_per_atom": 3.59, "band_gap_eV": 1.17, "gap_is_direct": false, "least_direct_gap_eV": 1.47, "density_g_per_cm3": 3.63, "volume_Å3_per_atom": 23.31, "magnetic_order": "none", "dimensions_of_bonding": 3, "is_polar": true, "nearest_neighbours_Å": {"Zn–P": 2.45, "Ca–P": 2.82, "Sr–P": 3.05}, "neighbours": {"Sr": "5 P (3 at 3.05 and 2 at 3.13 Å) [distorted SrP₅ square pyramid]", "Ca": "5 P (1 at 2.82, 2 at 2.88 and 2 at 2.95 Å) and 2 Zn at 3.03 Å [1 more P at 3.51 Å]", "Zn": "4 P (2 at 2.45, 1 at 2.57 and 1 at 2.61 Å) and 2 Ca at 3.03 Å [ZnP₄ tetrahedron, angles 99 to 116°]", "P1": "2 Zn at 2.45 Å (116° apart), 1 Ca at 2.82 Å and 3 Sr at 3.05 Å", "P2": "2 Zn at 2.57 and 2.61 Å (124° apart), 4 Ca (2 at 2.88 and 2 at 2.95 Å) and 2 Sr at 3.13 Å"}, "shortest_distances_of_other_pairs_Å": {"Sr–Zn": 3.5, "Sr–Ca": 3.58, "Ca–Ca": 3.59}, "lowest_mixture_of_other_formulas": [{"formula": "Ca2ZnP2", "space_group": "Cmc2_1", "share_of_atoms": 0.5, "formation_energy_eV_per_atom": -1.159, "structure_is_by_analogy": true}, {"formula": "Sr2ZnP2", "space_group": "Cmc2_1", "share_of_atoms": 0.5, "formation_energy_eV_per_atom": -1.115, "structure_is_from": "Alexandria"}], "energy_above_that_mixture_meV_per_atom": -32}, "notes_on_the_results": {"notes": ["Through its 5 P, Sr shares edges with 2 Sr, 2 Ca and 3 Zn, and corners with 4 Sr (Sr–P–Sr 90°), 7 Ca and 4 Zn. Through its 5 P, Ca shares edges with 2 Sr, 4 Ca and 4 Zn, and corners with 7 Sr, 4 Ca (Ca–P–Ca 140°) and 2 Zn. Through its 4 P, Zn shares edges with 3 Sr and 4 Ca, and corners with 4 Sr, 2 Ca and 4 Zn (Zn–P–Zn 116 to 124°).", "The formation energy is relative to fcc Sr (ferromagnetic in r²SCAN, unlike the real metal; the moments lower that metal by about 8 meV per Sr atom), fcc Ca, hcp Zn and black P (measured enthalpies usually start from red P or else from white P, which lies higher).", "The relaxed crystal is itself among the listed phases, one from OQMD.", "No moments survive from a start with parallel spins.", "The band gap is indirect, from Γ to the zone-boundary point k = (0, 1, 0). The least direct gap lies at the zone-boundary point k = (0, 1, 0). Here k is in the reciprocal axes of the conventional cell."]}, "run_times": {"relaxation_and_ground_state": ["The learned potential PET-MAD, first guess at the structure, which DFT may not use (10 atoms): 15 s on 4 vCPUs (Intel Xeon).", "r²SCAN single point, 2 runs (10 atoms): 21 s (48 k-points, spin-polarised) and 23 s (162 k-points) on 4 vCPUs (AMD EPYC).", "r²SCAN relaxation (10 atoms, 48 k-points, 5 steps): 22 s on 4 vCPUs (AMD EPYC).", "r²SCAN single point with band energies, 5 runs (10 atoms, 48 k-points): from 13 s (bands at 8 k-points) to 31 s (bands at 67 k-points) on 4 vCPUs (AMD EPYC), summing to 90 s.", "Together these used 11 vCPU-minutes."]}}